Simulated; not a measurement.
{"formula": "Sn2Se3", "space_group": "Cc", "property": "spin–orbit splittings at the band edges", "method": {"name": "r²SCAN with spin–orbit coupling", "program": "dft", "known_error": "In our tests on 11 semiconductors with no atom heavier than tellurium, r²SCAN's split-off energies were typically 5% under the measured ones (in Carrier and Wei, arXiv:cond-mat/0403409), while its gaps are usually too narrow, and its spin splittings have had only one test against measurement (Sakano et al., arXiv:1205.3005)."}, "notes": ["The bands, and so the gap, were made self-consistent with spin–orbit coupling, with no atom moved.", "Coordinates of k are in the reciprocal axes of the conventional cell."], "caution": "The crystal's structure or ground state is in some doubt; see the notes after the results.", "structure": {"cell": {"a": 7.403, "b": 11.438, "c": 7.873, "beta": 109.79}, "sites": [["Sn", "4a", 0, 0.0203, 0], ["Sn", "4a", 0.0562, 0.3924, 0.0997], ["Se", "4a", 0.2369, -0.026, 0.3203], ["Se", "4a", 0.2689, 0.3539, 0.8898], ["Se", "4a", 0.3139, 0.2902, 0.4459]], "relaxed_in": "r²SCAN+rVV10", "starting_structure": "a calculated one from the Alexandria database"}, "values": {"r²SCAN_gap_without_the_coupling_eV": 0.92, "r²SCAN_gap_with_the_coupling_eV": 0.9, "valence_top_at": "near k = (0.17, 1, −0.33)", "conduction_bottom_at": "near k = (0.33, 0.01, 0.02)", "valence_spin_splitting_meV": 36, "conduction_spin_splitting_meV": 6}, "ground_state": {"method": "r²SCAN+rVV10", "program": "dft", "energy_above_hull_meV_per_atom": 125, "magnetic_order": "none"}, "notes_on_the_results": {"notes": ["Without the coupling, neither edge is a threefold level that lies clear of the other bands, so no split-off energy is given.", "Spins at the valence edge: the band's two branches lie 36 meV apart, with their spins along [0 1 0]. The edge is a valley away from the k-points at which time reversal makes them meet, so it has no linear coefficient. Of such points the band comes nearest to the edge at the zone-boundary point k = (0, 0, 0.5), 220 meV lower, near which its branches part by 2αk, with α of 0.53 eV Å along [3 0 −1], 0.21 along [2 0 3], and next to nothing at right angles to both.", "Spins at the conduction edge: the band's two branches lie 6.1 meV apart. The edge is a valley away from the k-points at which time reversal makes them meet, so it has no linear coefficient. Of such points the band comes nearest to the edge at the zone-boundary point k = (0, 1, 0), 12 meV higher, near which its branches part by 2αk, with α of 0.21 eV Å roughly across [3 0 1] and next to nothing along it.", "The remaining notes are on the crystal's structure and ground state.", "The crystal's relaxation moved far from the starting structure.", "The crystal's strongest bonds, judged by their lengths, formed chains before its relaxation, and now form a three-dimensional network.", "Another structure of this formula, one built by analogy with a form of Sn₂S₃, in space group Pnma, lies 119 meV per atom below the crystal.", "At its size, the gap in r²SCAN+rVV10 is typically 20 to 40% too narrow, by our tests, and can be under half the real one."]}, "run_times": {"this_property": ["r²SCAN single point, 2 runs (10 atoms): 15 s (30 k-points) and 36 s (135 k-points) on 4 vCPUs (AMD EPYC).", "r²SCAN single point with band energies (10 atoms, 30 k-points, bands at 78 k-points): 15 s on 16 vCPUs (AMD EPYC).", "r²SCAN single point with band energies, 2 runs (10 atoms, 30 k-points): 17 s (bands at 17 k-points) and 27 s (bands at 44 k-points) on 4 vCPUs (AMD EPYC).", "r²SCAN+SOC single point with band energies (10 atoms, 30 k-points, with a search for the band edges over many further k-points): 63 s on 16 vCPUs (AMD EPYC).", "Together these used 27 vCPU-minutes."]}}